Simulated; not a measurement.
{"formula": "CaMn(CO3)2", "space_group": "R-3", "property": "vacancy", "of": {"defect": "Mn vacancy", "charge": 0}, "method": {"name": "r²SCAN+U (U = 1.7 eV on Mn) supercell, relaxed in a fixed cell", "program": "dft", "known_error": ""}, "notes": ["It is in an antiferromagnetic supercell of 120 atoms that repeats every 11.5 Å.", "With a U, the energy of elemental Mn has a shift that is fitted to measured formation enthalpies.", "In the compound the chemical potential of Mn is at most its element's, and wherever it is lower, the vacancy costs less by as much.", "Only the neutral defect was calculated, though in a crystal with a gap a charged one may cost less.", "The remaining notes are on the crystal's structure and ground state.", "In our tests on oxides of divalent Mn or Ni, the gap in r²SCAN with a U was mostly too narrow, by up to 1.8 eV.", "r²SCAN+U can choose the wrong magnetic order, or give one to a crystal that really has none."], "structure": {"cell": {"a": 4.891, "c": 16.289}, "sites": [["Ca", "3a", 0, 0, 0], ["Mn", "3b", 0, 0, 0.5], ["C", "6c", 0, 0, 0.2454], ["O", "18f", 0.0195, 0.2722, 0.2462]], "relaxed_in": "r²SCAN+U (U = 1.7 eV on Mn)", "starting_structure": "a calculated one from the Open Quantum Materials Database"}, "values": {"formation_energy_with_its_atom_put_in_its_element_eV": 5.32, "element_as": "Mn's fitted energy", "change_of_net_moment_muB": 3.0}, "ground_state": {"method": "r²SCAN+U", "program": "dft", "energy_above_hull_meV_per_atom": 0, "magnetic_order": "antiferromagnetic"}, "notes_on_the_results": {"notes": ["Relaxing moves the nearest atoms: 6 O by 0.23 to 0.38 Å outwards. The distances that shorten by 0.4 Å or more, to under 3.6 Å, are 2 Ca–O from 3.34 to 2.73 Å, 2 Ca–O from 3.34 to 2.90 Å and 2 O–O from 4.15 to 3.49 Å.", "The crystal's gap in r²SCAN+U is 4.46 eV, and the vacancy leaves 2.0 empty states in it, about 0.8 eV above the valence band, and 6.0 empty states in it, about 3.2 eV above the valence band, and 2.0 empty states in it, about 3.6 eV above the valence band, and 2.0 empty states in it, about 4.1 eV above the valence band. Its filled levels lie up to about 0.2 eV above the valence band.", "If Mn's charge in the crystal is +2, as was assumed, its vacancy leaves two holes. A U can hold them on single atoms, so relaxations were started with them on chosen atoms, and with none chosen. In the lowest, they go mainly to 2 Mn at 4.9 Å from the empty site. The moment within those atoms' spheres is 3.4 μB, against 4.3 in the crystal. Of the three starts, one ended in that state. The start on 2 Mn at 4.9 Å ended with them on 2 Mn at 4.9 Å, 0.03 eV higher, and with a net moment of 5.0 μB in the cell against the lowest's 3.0. The start on 1 Mn at 4.9 Å and 1 Mn at 6.1 Å ended with them on 2 Mn at 4.9 Å, 0.03 eV higher, and with a net moment of 5.0 μB in the cell against the lowest's 3.0. No start put a lone hole on a single anion. Other placements may be lower.", "A learned potential (PET-OMat) gave DFT its first guess, and found no other low minimum by pushing the atoms around this vacancy. Three further starting structures for DFT had a new bond between two of the vacancy's anions, or one anion moved into the empty site. Those gave no clearly lower form. Also relaxed: the same site from a starting structure with bonded anions, 0.03 eV higher (its largest move is O's 0.60 Å and its shortest new contact is Ca–O at 2.72 Å)."]}, "run_times": {"this_property": ["The learned potential PET-OMat, relaxations of a supercell with a vacancy (119 atoms, 1 defect position): 2.8 min on 16 vCPUs (AMD EPYC).", "r²SCAN+U relaxation in a fixed cell, 13 runs (8 k-points, spin-polarised): from 1.9 min (120 atoms, 6 steps) to 8.1 min (119 atoms, 14 steps) on 16 vCPUs (AMD EPYC), summing to 67 min.", "r²SCAN+U single point, 4 runs (spin-polarised): from 7 s (20 atoms, 48 k-points) to 2.2 min (119 atoms, 18 k-points) on 16 vCPUs (AMD EPYC), summing to 4.5 min.", "Together these used 20 vCPU-hours.", "Its runs, timed or not, include those on the perfect crystal, but not any shared ones behind its element's energy."]}}